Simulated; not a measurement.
{"formula": "MgIrPdGa", "space_group": "Pmmm", "property": "relaxed structure and formation energy", "method": {"name": "r²SCAN", "program": "our DFT code", "known_error": "On alloys and other crystals with few anions or none in our tests, it missed measured formation enthalpies by 0.05 eV per atom and volumes by 1.5% on average. Its competing phases and elements may have used any of our builds. Put on one zero, their energies agreed within 0.13 meV per atom in nine of ten, but about one magnetic run in fifty ended in another state."}, "notes": ["A learned potential took the relaxation's first steps, and DFT finished it. No distortion of lower symmetry was looked for, except any that an order of spins or orbitals brings, so the crystal may be unstable against one.", "The values with spin–orbit coupling rest on a further run, with no atom moved. All the others leave it out. In our tests on six compounds, our DFT code and VASP differed by 0.01 eV per atom on average in the coupling's effect on the formation energy.", "The hull is built from a list of measured and predicted phases of these elements, in the same method. Most of those were relaxed by a learned potential and then loosely by DFT, which in a few left the potential's cell as it was.", "In our tests the cohesive energies of 22 transition metals missed by 0.4 eV per atom on average, and a compound carries its elements' errors in proportion.", "The states at the Fermi level are averaged over about 0.1 eV.", "Our list of phases has no other structure of this formula, so none was compared."], "values": {"formation_energy_eV_per_atom": -0.625, "energy_above_hull_meV_per_atom": 0, "cohesive_energy_eV_per_atom": 4.57, "band_gap_eV": 0.0, "states_at_fermi_level_per_eV_per_atom": 0.28, "unenhanced_sommerfeld_coefficient_mJ_per_K2_per_mol_of_atoms": 0.66, "density_g_per_cm3": 11.32, "volume_Å3_per_atom": 14.4, "magnetic_order": "none", "formation_energy_with_spin_orbit_eV_per_atom": -0.608, "band_gap_with_spin_orbit_eV": 0.0, "states_at_fermi_level_with_spin_orbit_per_eV_per_atom": 0.29, "dimensions_of_bonding": 3, "is_polar": false, "nearest_neighbours_Å": {"Ir–Ga": 2.62, "Mg–Pd": 2.62}, "neighbours": {"Mg": "4 Pd at 2.62 Å, 4 Ir at 2.69 Å, 2 Mg at 3.04 Å and 4 Ga at 3.08 Å", "Ir": "4 Ga at 2.62 Å, 4 Mg at 2.69 Å, 2 Ir at 3.04 Å and 4 Pd at 3.08 Å", "Pd": "4 Mg at 2.62 Å, 4 Ga at 2.69 Å, 2 Pd at 3.04 Å and 4 Ir at 3.08 Å", "Ga": "4 Ir at 2.62 Å, 4 Pd at 2.69 Å, 2 Ga at 3.04 Å and 4 Mg at 3.08 Å"}, "lowest_mixture_of_other_formulas": [{"formula": "MgIr4Ga3", "space_group": "R-3m", "share_of_atoms": 0.5, "formation_energy_eV_per_atom": -0.534, "structure_is_by_analogy": true}, {"formula": "Mg3Pd4Ga", "space_group": "I4/mmm", "share_of_atoms": 0.5, "formation_energy_eV_per_atom": -0.717, "structure_is_from": "Alexandria"}], "energy_above_that_mixture_meV_per_atom": 0}, "structure": {"cell": {"a": 3.044, "b": 4.273, "c": 4.427}, "sites": [["Mg", "1a", 0, 0, 0], ["Ir", "1d", 0.5, 0, 0.5], ["Pd", "1f", 0.5, 0.5, 0], ["Ga", "1g", 0, 0.5, 0.5]], "relaxed_in": "r²SCAN", "before_relaxation": {"source": "a calculated one from the Alexandria database", "space_group": "Pmmm", "cell": {"a": 3.073, "b": 4.325, "c": 4.462}, "sites": [["Mg", "1a", 0, 0, 0], ["Ir", "1d", 0.5, 0, 0.5], ["Pd", "1f", 0.5, 0.5, 0], ["Ga", "1g", 0, 0.5, 0.5]]}}, "notes_on_the_results": {"notes": ["The formation energy is relative to hcp Mg, fcc Ir, fcc Pd (ferromagnetic in r²SCAN, unlike the real metal; the moments lower that metal by about 10 meV per Pd atom) and α-Ga.", "The relaxed crystal is itself among the listed phases, one from Alexandria.", "No lower state came from starting with parallel spins."]}, "run_times": {"relaxation_and_ground_state": ["The learned potential PET-MAD, first guess at the structure, which DFT may not use (4 atoms): 13 s on 4 vCPUs (AMD EPYC).", "Our DFT code, r²SCAN single point, 4 runs (4 atoms): from 7 s (160 k-points, spin-polarised) to 11 s (540 k-points, spin-polarised, light settings) on 4 vCPUs (AMD EPYC), summing to 35 s.", "Our DFT code, r²SCAN relaxation (4 atoms, 648 k-points, 6 steps): 14 s on 4 vCPUs (AMD EPYC).", "Our DFT code, r²SCAN relaxation (4 atoms, 3,630 k-points, 5 steps): 14 s on 16 vCPUs (AMD EPYC).", "Our DFT code, r²SCAN single point with band energies (4 atoms, 756 k-points, bands at 584 k-points): 15 s on 4 vCPUs (AMD EPYC).", "Our DFT code, r²SCAN single point with density of states (4 atoms, 2,662 k-points): 20 s on 4 vCPUs (AMD EPYC).", "Our DFT code, r²SCAN+SOC single point with density of states (4 atoms, 2,662 k-points): 25 s on 16 vCPUs (AMD EPYC).", "Together these used 17 vCPU-minutes."]}}